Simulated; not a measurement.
{"formula": "Cs3Ca2At2Br5", "space_group": "I4/mmm", "property": "band gap", "method": {"name": "HSE06, without phonons or spin–orbit coupling, but for the values that name the coupling", "program": "dft", "known_error": "We have no test against measurement on compounds of At, and in our tests on ten ionic halides to which it gave 4 to 6 eV, HSE06 was 1.1 to 2.6 eV narrower than the measured band gap."}, "notes": ["The change that spin–orbit coupling makes to the gap is from HSE06 made self-consistent with it.", "The remaining notes are on the crystal's structure and ground state.", "Nearly all the compounds of At from which the hull is built are copies of like elements' compounds, so a missing competing phase is likelier than usual.", "Spin–orbit coupling, left out unless a result names it, is strong in At. In our r²SCAN tests it raised four astatides' formation energies by 0.2 eV per At atom, lowered KAtF₄'s by as much, and narrowed the astatides' gaps by up to 0.9 eV."], "values": {"band_gap_eV": 4.66, "gap_type": "direct", "valence_top_at": "Γ", "conduction_bottom_at": "Γ", "least_direct_gap_eV": 4.66, "band_gap_with_spin_orbit_eV": 3.81, "least_direct_gap_with_spin_orbit_eV": 3.81}, "structure": {"cell": {"a": 5.669, "c": 30.47}, "sites": [["Cs", "2a", 0, 0, 0], ["Cs", "4e", 0, 0, 0.1741], ["Ca", "4e", 0, 0, 0.4064], ["At", "4e", 0, 0, 0.3018], ["Br", "2b", 0, 0, 0.5], ["Br", "8g", 0, 0.5, 0.0901]], "relaxed_in": "r²SCAN+rVV10", "starting_structure": "a guess, made by putting other elements into another crystal's structure, with its cell estimated from like compounds, by learned potentials and a fit to DFT's volumes"}, "ground_state": {"method": "r²SCAN+rVV10", "program": "dft", "energy_above_hull_meV_per_atom": 0, "band_gap_eV": 4.26, "band_gap_with_spin_orbit_eV": 3.48, "magnetic_order": "none"}, "run_times": {"this_property": ["HSE06 single point with band energies (12 atoms, 25 k-points, bands at 4 k-points): 29 s on 16 vCPUs (Intel Xeon).", "HSE06 single point (12 atoms, 9 k-points): 8 s on 16 vCPUs (AMD EPYC).", "HSE06+SOC single point (12 atoms, 9 k-points): 1.7 min on 16 vCPUs (AMD EPYC).", "Together these used 37 vCPU-minutes."]}}